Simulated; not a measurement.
{"series": "on amorphous Si₃N₄ with 4.3 NH₂ and 4.3 NH per nm²: MMe₃ binds at N–H and loses Me as CH₄", "what_changes": "the central atom M", "about": "These values are gathered from the members' own records, and the series may have further members that aren't given here. A pair of members is compared in the methods that have both. The methods disagree on it if two put it in opposite orders, each by more than any stated margin, and it's otherwise too close to tell if one is within that margin. Signs are counted likewise. A percentage is null where the mean size is within the margin. Agreement between methods doesn't show that they're right.", "quantities": [{"quantity": "the barrier from the lowest earlier minimum on the surface to the saddle, in eV", "methods_and_checks": ["Plane-wave PAW DFT on slabs in VASP 6.6.1, with no zero-point terms. A learned potential proposed the structures, r²SCAN+rVV10 converged them, and any other method is a single point on those. This sort of step missed our check against measurements. Against 4 measured apparent activation energies, of silanes with silica's OH and of water with Al–CH₃, with zero-point terms added, r²SCAN+rVV10 was off by 0.27 eV on average (31% of their mean size), and too low in 2. On the same structures the error was 0.26 eV (30%) in HSE06-D3(BJ), 0.28 eV (33%) in rev-vdW-DF2, 0.48 eV (56%) in RPBE. Of 5 differences over 0.3 eV between those cases, r²SCAN+rVV10 had the right sign in 3, and was off by 0.45 eV (55%) on average. One reference was measured in supercritical CO₂, and one is our slope through two measured rates. No barrier of a metal precursor, or on a nitride, was checked. As a rough test of energies, one molecule's ligand exchanges in r²SCAN+rVV10 released this share of a whole cycle's measured heat, which includes the film's condensation: 72% for Al₂O₃. These checks, and any counts of repeated searches, are from calculations in our DFT code, another code. On our DFT code's structures for 81 cases, VASP's barriers and energies differed from that code's by a mean 0.016 eV in r²SCAN+rVV10 (1.4% of their mean size), by 0.009 eV or less in HSE06-D3(BJ) and RPBE (under 1%), and by 0.031 eV in rev-vdW-DF2 (3%). In the 38 quickest of 64 cases that were repeated whole, r²SCAN+rVV10's values differed by a median 0.013 eV (1%). But three of those searches ended with another path or site, and had values up to fourfold, or 1.5 eV, apart. RPBE has no dispersion term, so can put a state that dispersion binds, as it does a large adsorbed molecule, far too high. The methods' agreement is therefore also counted without it."], "members": [{"member": "Al (monomer)", "note": "It lies at whichever site of one amorphous patch its own search chose, so a difference from another member can be that of their sites.", "r²SCAN+rVV10": 1.0, "HSE06-D3(BJ)": 1.1, "rev-vdW-DF2": 0.96, "RPBE": 0.94}, {"member": "In", "note": "It lies at whichever site of one amorphous patch its own search chose, so a difference from another member can be that of their sites.", "r²SCAN+rVV10": 1.15, "HSE06-D3(BJ)": 1.25, "rev-vdW-DF2": 1.09, "RPBE": 1.01}], "agreement": {"margin": 0.03, "all methods but RPBE": {"on_each_member's_sign": {"agree": 2, "disagree": 0}, "on_each_pair's_order": {"agree": 1, "disagree": 0}}, "all methods": {"on_each_member's_sign": {"agree": 2, "disagree": 0}, "on_each_pair's_order": {"agree": 1, "disagree": 0}}, "HSE06-D3(BJ) against r²SCAN+rVV10": {"on_each_member's_sign": {"agree": 2, "disagree": 0}, "on_each_pair's_order": {"agree": 1, "disagree": 0}, "mean_difference": 0.1, "mean_absolute_difference_as_percent_of_the_mean_size": 9.3, "mean_absolute_difference_in_changes_between_members_as_percent_of_their_mean_size": 0.0}, "rev-vdW-DF2 against r²SCAN+rVV10": {"on_each_member's_sign": {"agree": 2, "disagree": 0}, "on_each_pair's_order": {"agree": 1, "disagree": 0}, "mean_difference": -0.05, "mean_absolute_difference_as_percent_of_the_mean_size": 4.7, "mean_absolute_difference_in_changes_between_members_as_percent_of_their_mean_size": 13.3}, "RPBE against r²SCAN+rVV10": {"on_each_member's_sign": {"agree": 2, "disagree": 0}, "on_each_pair's_order": {"agree": 1, "disagree": 0}, "mean_difference": -0.1, "mean_absolute_difference_as_percent_of_the_mean_size": 9.3, "mean_absolute_difference_in_changes_between_members_as_percent_of_their_mean_size": 53.3}}}, {"quantity": "the largest rise on the whole way from the reactants to the products, any desorption included, in eV", "methods_and_checks": ["Plane-wave PAW DFT on slabs in VASP 6.6.1, with no zero-point terms. A learned potential proposed the structures, r²SCAN+rVV10 converged them, and any other method is a single point on those. This sort of step missed our check against measurements. Against 4 measured apparent activation energies, of silanes with silica's OH and of water with Al–CH₃, with zero-point terms added, r²SCAN+rVV10 was off by 0.27 eV on average (31% of their mean size), and too low in 2. On the same structures the error was 0.26 eV (30%) in HSE06-D3(BJ), 0.28 eV (33%) in rev-vdW-DF2, 0.48 eV (56%) in RPBE. Of 5 differences over 0.3 eV between those cases, r²SCAN+rVV10 had the right sign in 3, and was off by 0.45 eV (55%) on average. One reference was measured in supercritical CO₂, and one is our slope through two measured rates. No barrier of a metal precursor, or on a nitride, was checked. As a rough test of energies, one molecule's ligand exchanges in r²SCAN+rVV10 released this share of a whole cycle's measured heat, which includes the film's condensation: 72% for Al₂O₃. These checks, and any counts of repeated searches, are from calculations in our DFT code, another code. On our DFT code's structures for 81 cases, VASP's barriers and energies differed from that code's by a mean 0.016 eV in r²SCAN+rVV10 (1.4% of their mean size), by 0.009 eV or less in HSE06-D3(BJ) and RPBE (under 1%), and by 0.031 eV in rev-vdW-DF2 (3%). In the 38 quickest of 64 cases that were repeated whole, r²SCAN+rVV10's values differed by a median 0.013 eV (1%). But three of those searches ended with another path or site, and had values up to fourfold, or 1.5 eV, apart. RPBE has no dispersion term, so can put a state that dispersion binds, as it does a large adsorbed molecule, far too high. The methods' agreement is therefore also counted without it."], "members": [{"member": "Al (monomer)", "note": "It lies at whichever site of one amorphous patch its own search chose, so a difference from another member can be that of their sites.", "r²SCAN+rVV10": 1.0, "HSE06-D3(BJ)": 1.1, "rev-vdW-DF2": 0.96, "RPBE": 0.94}, {"member": "In", "note": "It lies at whichever site of one amorphous patch its own search chose, so a difference from another member can be that of their sites.", "r²SCAN+rVV10": 1.15, "HSE06-D3(BJ)": 1.25, "rev-vdW-DF2": 1.09, "RPBE": 1.05}], "agreement": {"margin": 0.03, "all methods but RPBE": {"on_each_member's_sign": {"agree": 2, "disagree": 0}, "on_each_pair's_order": {"agree": 1, "disagree": 0}}, "all methods": {"on_each_member's_sign": {"agree": 2, "disagree": 0}, "on_each_pair's_order": {"agree": 1, "disagree": 0}}, "HSE06-D3(BJ) against r²SCAN+rVV10": {"on_each_member's_sign": {"agree": 2, "disagree": 0}, "on_each_pair's_order": {"agree": 1, "disagree": 0}, "mean_difference": 0.1, "mean_absolute_difference_as_percent_of_the_mean_size": 9.3, "mean_absolute_difference_in_changes_between_members_as_percent_of_their_mean_size": 0.0}, "rev-vdW-DF2 against r²SCAN+rVV10": {"on_each_member's_sign": {"agree": 2, "disagree": 0}, "on_each_pair's_order": {"agree": 1, "disagree": 0}, "mean_difference": -0.05, "mean_absolute_difference_as_percent_of_the_mean_size": 4.7, "mean_absolute_difference_in_changes_between_members_as_percent_of_their_mean_size": 13.3}, "RPBE against r²SCAN+rVV10": {"on_each_member's_sign": {"agree": 2, "disagree": 0}, "on_each_pair's_order": {"agree": 1, "disagree": 0}, "mean_difference": -0.08, "mean_absolute_difference_as_percent_of_the_mean_size": 7.4, "mean_absolute_difference_in_changes_between_members_as_percent_of_their_mean_size": 26.7}}}, {"quantity": "the saddle's energy from the gas, in eV", "methods_and_checks": ["Plane-wave PAW DFT on slabs in VASP 6.6.1, with no zero-point terms. A learned potential proposed the structures, r²SCAN+rVV10 converged them, and any other method is a single point on those. This sort of step missed our check against measurements. Against 4 measured apparent activation energies, of silanes with silica's OH and of water with Al–CH₃, with zero-point terms added, r²SCAN+rVV10 was off by 0.27 eV on average (31% of their mean size), and too low in 2. On the same structures the error was 0.26 eV (30%) in HSE06-D3(BJ), 0.28 eV (33%) in rev-vdW-DF2, 0.48 eV (56%) in RPBE. Of 5 differences over 0.3 eV between those cases, r²SCAN+rVV10 had the right sign in 3, and was off by 0.45 eV (55%) on average. One reference was measured in supercritical CO₂, and one is our slope through two measured rates. No barrier of a metal precursor, or on a nitride, was checked. As a rough test of energies, one molecule's ligand exchanges in r²SCAN+rVV10 released this share of a whole cycle's measured heat, which includes the film's condensation: 72% for Al₂O₃. These checks, and any counts of repeated searches, are from calculations in our DFT code, another code. On our DFT code's structures for 81 cases, VASP's barriers and energies differed from that code's by a mean 0.016 eV in r²SCAN+rVV10 (1.4% of their mean size), by 0.009 eV or less in HSE06-D3(BJ) and RPBE (under 1%), and by 0.031 eV in rev-vdW-DF2 (3%). In the 38 quickest of 64 cases that were repeated whole, r²SCAN+rVV10's values differed by a median 0.013 eV (1%). But three of those searches ended with another path or site, and had values up to fourfold, or 1.5 eV, apart. RPBE has no dispersion term, so can put a state that dispersion binds, as it does a large adsorbed molecule, far too high. The methods' agreement is therefore also counted without it."], "members": [{"member": "Al (monomer)", "note": "It lies at whichever site of one amorphous patch its own search chose, so a difference from another member can be that of their sites.", "r²SCAN+rVV10": -0.69, "HSE06-D3(BJ)": -0.69, "rev-vdW-DF2": -0.57, "RPBE": 0.58}, {"member": "In", "note": "It lies at whichever site of one amorphous patch its own search chose, so a difference from another member can be that of their sites.", "r²SCAN+rVV10": -0.12, "HSE06-D3(BJ)": -0.15, "rev-vdW-DF2": -0.01, "RPBE": 1.05}], "agreement": {"margin": 0.03, "all methods but RPBE": {"on_each_member's_sign": {"agree": 1, "disagree": 0, "too_close_to_tell": 1}, "on_each_pair's_order": {"agree": 1, "disagree": 0}}, "all methods": {"on_each_member's_sign": {"agree": 0, "disagree": 2}, "on_each_pair's_order": {"agree": 1, "disagree": 0}}, "HSE06-D3(BJ) against r²SCAN+rVV10": {"on_each_member's_sign": {"agree": 2, "disagree": 0}, "on_each_pair's_order": {"agree": 1, "disagree": 0}, "mean_difference": -0.015, "mean_absolute_difference_as_percent_of_the_mean_size": 3.7, "mean_absolute_difference_in_changes_between_members_as_percent_of_their_mean_size": 5.3}, "rev-vdW-DF2 against r²SCAN+rVV10": {"on_each_member's_sign": {"agree": 1, "disagree": 0, "too_close_to_tell": 1}, "on_each_pair's_order": {"agree": 1, "disagree": 0}, "mean_difference": 0.115, "mean_absolute_difference_as_percent_of_the_mean_size": 28.4, "mean_absolute_difference_in_changes_between_members_as_percent_of_their_mean_size": 1.8}, "RPBE against r²SCAN+rVV10": {"on_each_member's_sign": {"agree": 0, "disagree": 2}, "on_each_pair's_order": {"agree": 1, "disagree": 0}, "mean_difference": 1.22, "mean_absolute_difference_as_percent_of_the_mean_size": 301.2, "mean_absolute_difference_in_changes_between_members_as_percent_of_their_mean_size": 17.5}}}, {"quantity": "the adsorption energy, in eV", "methods_and_checks": ["Plane-wave PAW DFT on slabs in VASP 6.6.1, with no zero-point terms. A learned potential proposed the structures, r²SCAN+rVV10 converged them, and any other method is a single point on those. This sort of step missed our check against measurements. Against 4 measured apparent activation energies, of silanes with silica's OH and of water with Al–CH₃, with zero-point terms added, r²SCAN+rVV10 was off by 0.27 eV on average (31% of their mean size), and too low in 2. On the same structures the error was 0.26 eV (30%) in HSE06-D3(BJ), 0.28 eV (33%) in rev-vdW-DF2, 0.48 eV (56%) in RPBE. Of 5 differences over 0.3 eV between those cases, r²SCAN+rVV10 had the right sign in 3, and was off by 0.45 eV (55%) on average. One reference was measured in supercritical CO₂, and one is our slope through two measured rates. No barrier of a metal precursor, or on a nitride, was checked. As a rough test of energies, one molecule's ligand exchanges in r²SCAN+rVV10 released this share of a whole cycle's measured heat, which includes the film's condensation: 72% for Al₂O₃. These checks, and any counts of repeated searches, are from calculations in our DFT code, another code. On our DFT code's structures for 81 cases, VASP's barriers and energies differed from that code's by a mean 0.016 eV in r²SCAN+rVV10 (1.4% of their mean size), by 0.009 eV or less in HSE06-D3(BJ) and RPBE (under 1%), and by 0.031 eV in rev-vdW-DF2 (3%). In the 38 quickest of 64 cases that were repeated whole, r²SCAN+rVV10's values differed by a median 0.013 eV (1%). But three of those searches ended with another path or site, and had values up to fourfold, or 1.5 eV, apart. RPBE has no dispersion term, so can put a state that dispersion binds, as it does a large adsorbed molecule, far too high. The methods' agreement is therefore also counted without it."], "members": [{"member": "Al (monomer)", "note": "It lies at whichever site of one amorphous patch its own search chose, so a difference from another member can be that of their sites.", "r²SCAN+rVV10": -1.69, "HSE06-D3(BJ)": -1.8, "rev-vdW-DF2": -1.52, "RPBE": -0.36}, {"member": "In", "note": "It lies at whichever site of one amorphous patch its own search chose, so a difference from another member can be that of their sites.", "r²SCAN+rVV10": -1.27, "HSE06-D3(BJ)": -1.4, "rev-vdW-DF2": -1.09, "RPBE": 0.04}], "agreement": {"margin": 0.03, "all methods but RPBE": {"on_each_member's_sign": {"agree": 2, "disagree": 0}, "on_each_pair's_order": {"agree": 1, "disagree": 0}}, "all methods": {"on_each_member's_sign": {"agree": 1, "disagree": 1}, "on_each_pair's_order": {"agree": 1, "disagree": 0}}, "HSE06-D3(BJ) against r²SCAN+rVV10": {"on_each_member's_sign": {"agree": 2, "disagree": 0}, "on_each_pair's_order": {"agree": 1, "disagree": 0}, "mean_difference": -0.12, "mean_absolute_difference_as_percent_of_the_mean_size": 8.1, "mean_absolute_difference_in_changes_between_members_as_percent_of_their_mean_size": 4.8}, "rev-vdW-DF2 against r²SCAN+rVV10": {"on_each_member's_sign": {"agree": 2, "disagree": 0}, "on_each_pair's_order": {"agree": 1, "disagree": 0}, "mean_difference": 0.175, "mean_absolute_difference_as_percent_of_the_mean_size": 11.8, "mean_absolute_difference_in_changes_between_members_as_percent_of_their_mean_size": 2.4}, "RPBE against r²SCAN+rVV10": {"on_each_member's_sign": {"agree": 1, "disagree": 1}, "on_each_pair's_order": {"agree": 1, "disagree": 0}, "mean_difference": 1.32, "mean_absolute_difference_as_percent_of_the_mean_size": 89.2, "mean_absolute_difference_in_changes_between_members_as_percent_of_their_mean_size": 4.8}}}, {"quantity": "the reaction energy, in eV", "methods_and_checks": ["Plane-wave PAW DFT on slabs in VASP 6.6.1, with no zero-point terms. A learned potential proposed the structures, r²SCAN+rVV10 converged them, and any other method is a single point on those. This sort of step missed our check against measurements. Against 4 measured apparent activation energies, of silanes with silica's OH and of water with Al–CH₃, with zero-point terms added, r²SCAN+rVV10 was off by 0.27 eV on average (31% of their mean size), and too low in 2. On the same structures the error was 0.26 eV (30%) in HSE06-D3(BJ), 0.28 eV (33%) in rev-vdW-DF2, 0.48 eV (56%) in RPBE. Of 5 differences over 0.3 eV between those cases, r²SCAN+rVV10 had the right sign in 3, and was off by 0.45 eV (55%) on average. One reference was measured in supercritical CO₂, and one is our slope through two measured rates. No barrier of a metal precursor, or on a nitride, was checked. As a rough test of energies, one molecule's ligand exchanges in r²SCAN+rVV10 released this share of a whole cycle's measured heat, which includes the film's condensation: 72% for Al₂O₃. These checks, and any counts of repeated searches, are from calculations in our DFT code, another code. On our DFT code's structures for 81 cases, VASP's barriers and energies differed from that code's by a mean 0.016 eV in r²SCAN+rVV10 (1.4% of their mean size), by 0.009 eV or less in HSE06-D3(BJ) and RPBE (under 1%), and by 0.031 eV in rev-vdW-DF2 (3%). In the 38 quickest of 64 cases that were repeated whole, r²SCAN+rVV10's values differed by a median 0.013 eV (1%). But three of those searches ended with another path or site, and had values up to fourfold, or 1.5 eV, apart. RPBE has no dispersion term, so can put a state that dispersion binds, as it does a large adsorbed molecule, far too high. The methods' agreement is therefore also counted without it."], "members": [{"member": "Al (monomer)", "note": "It lies at whichever site of one amorphous patch its own search chose, so a difference from another member can be that of their sites.", "r²SCAN+rVV10": -2.6, "HSE06-D3(BJ)": -2.64, "rev-vdW-DF2": -2.45, "RPBE": -1.67}, {"member": "In", "note": "It lies at whichever site of one amorphous patch its own search chose, so a difference from another member can be that of their sites.", "r²SCAN+rVV10": -1.76, "HSE06-D3(BJ)": -1.83, "rev-vdW-DF2": -1.64, "RPBE": -0.83}], "agreement": {"margin": 0.03, "all methods but RPBE": {"on_each_member's_sign": {"agree": 2, "disagree": 0}, "on_each_pair's_order": {"agree": 1, "disagree": 0}}, "all methods": {"on_each_member's_sign": {"agree": 2, "disagree": 0}, "on_each_pair's_order": {"agree": 1, "disagree": 0}}, "HSE06-D3(BJ) against r²SCAN+rVV10": {"on_each_member's_sign": {"agree": 2, "disagree": 0}, "on_each_pair's_order": {"agree": 1, "disagree": 0}, "mean_difference": -0.055, "mean_absolute_difference_as_percent_of_the_mean_size": 2.5, "mean_absolute_difference_in_changes_between_members_as_percent_of_their_mean_size": 3.6}, "rev-vdW-DF2 against r²SCAN+rVV10": {"on_each_member's_sign": {"agree": 2, "disagree": 0}, "on_each_pair's_order": {"agree": 1, "disagree": 0}, "mean_difference": 0.135, "mean_absolute_difference_as_percent_of_the_mean_size": 6.2, "mean_absolute_difference_in_changes_between_members_as_percent_of_their_mean_size": 3.6}, "RPBE against r²SCAN+rVV10": {"on_each_member's_sign": {"agree": 2, "disagree": 0}, "on_each_pair's_order": {"agree": 1, "disagree": 0}, "mean_difference": 0.93, "mean_absolute_difference_as_percent_of_the_mean_size": 42.7, "mean_absolute_difference_in_changes_between_members_as_percent_of_their_mean_size": 0.0}}}]}